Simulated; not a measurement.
{"formula": "SrCa2NpN4", "space_group": "Imma", "property": "effective masses", "method": {"name": "r²SCAN without spin–orbit coupling or phonons, as the bare bands' conductivity masses, averaged over each edge's carriers at 300 K", "program": "The DFT code and BoltzTraP2 26.3.1", "known_error": "We have no test on magnets or on bands as narrow as its electrons', whose masses depend strongly on the functional, and whose real carriers often hop as small polarons."}, "notes": ["A carrier's mass is the harmonic mean over directions.", "The distance to the next band is the least at one k-point, among the states within 0.1 eV of the edge.", "The moments are held in their order, which a real crystal may have lost at 300 K. Another order, even of nearly the same energy, can halve or double a heavy mass.", "Values are capped at 50 mₑ. A heavier mass is only rough, and the interpolation's noise can make it far too light.", "In reality an actinide's 5f bands are much changed by spin–orbit coupling and by correlation, which are left out, so the figures for any edge that is made of them are only a rough guide.", "The remaining notes are on the crystal's structure and ground state.", "A partly filled 5f shell has several states in r²SCAN, and a calculation can end in one that is up to 0.1 eV per atom above the lowest, with another gap and another ranking of the magnetic orders.", "The ground state's moments on neptunium are the spins alone, without the orbital moments that spin–orbit coupling brings. The real moments on neptunium, and their order, may be quite different, or they may vanish.", "r²SCAN puts the filled 5f levels of neptunium too high and the empty ones too low, so the real gap may be much wider than r²SCAN's.", "With spin–orbit coupling a gap in r²SCAN is usually too narrow, so it needn't be nearer the real one than the gap without.", "r²SCAN can choose the wrong magnetic order, or give one to a crystal that really has none."], "caution": "Some of these results are doubtful; see the notes after them.", "values": {"electron_mass_mₑ": 6.2, "electron_masses_by_direction_mₑ": {"along b": 3.5, "along a": 5.3, "along c": "over 50"}, "electron_density_of_states_mass_mₑ": 9.0, "effective_density_of_conduction_states_at_300_K_per_cm3": 6.8e+20, "distance_to_the_next_conduction_band_of_its_spin_eV": 0.0, "hole_mass_mₑ": 0.96, "hole_masses_by_direction_mₑ": {"along c": 0.64, "along b": 1.2, "along a": 1.4}, "hole_density_of_states_mass_mₑ": 0.93, "effective_density_of_valence_states_at_300_K_per_cm3": 2.3e+19, "distance_to_the_next_valence_band_of_its_spin_eV": 0.15}, "structure": {"cell": {"a": 6.946, "b": 7.121, "c": 10.053}, "sites": [["Sr", "4c", 0.25, 0.25, 0.25], ["Ca", "4a", 0, 0, 0], ["Ca", "4d", 0.25, 0.25, 0.75], ["Np", "4b", 0, 0, 0.5], ["N", "8h", 0, 0.0081, 0.6982], ["N", "8i", 0.2316, 0.25, 0.5039]], "relaxed_in": "r²SCAN", "starting_structure": "a calculated one from the Alexandria database"}, "ground_state": {"method": "r²SCAN", "program": "dft", "energy_above_hull_meV_per_atom": 69, "magnetic_order": "antiferromagnetic"}, "notes_on_the_results": {"notes": ["Electrons: 3.45 mₑ along b, 5.35 along a and 190 along c, with a harmonic mean of 6.22. Their density-of-states mass, with all bands and valleys, is 9.01 mₑ. Two bands of one spin meet at the edge, to within 5 meV.", "The gap of these bands, 1.05 eV, is well under HSE06's, 2.05, so their edges may be other states than the real ones, or have other shapes.", "The magnetic cell is twice as large as the crystal's primitive cell. That folds the bands, so the next band can be the same one, brought from another wavevector."]}, "run_times": {"this_property": ["r²SCAN single point with band energies, 5 runs (32 atoms, 96 k-points, spin-polarised): from 52 s (bands at 27 k-points) to 29 min (bands at 320 k-points) on 16 vCPUs, summing to 50 min.", "BoltzTraP2, band interpolation and Boltzmann transport (32 atoms, 26 bands, 344 irreducible k-points): 9 s on 4 vCPUs (AMD EPYC).", "Together these used 13 vCPU-hours."]}}